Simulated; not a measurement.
{"material": "amorphous SiO₂/largely crystalline HfO₂ with an oxide layer of 50% Nb and 50% Ta", "family": "dipole layers between amorphous silica and largely crystalline hafnia", "design": {"dopant": "Nb", "codopant": "Ta", "share": 50}, "added_cations_1e14_per_cm2": {"Nb": 3.63, "Ta": 3.63}, "method": "Learned potentials made this structure. NEP89 quenched the two films, and PET-MAD relaxed them, and then, with every mass set to 25 u, melted the middle of the stack at 5000 K, held it at 3200 K for 4.5 ps, cooled it to 1400 K in 9 ps and then to 100 K, and relaxed it. r²SCAN at 500 eV (PAW, Γ point, dipole correction) then relaxed it for up to 12 steps, towards 0.12 eV/Å. Atoms tagged 0 stayed where the potentials put them, and those tagged 2 moved as one body. The undoped stacks' and crystalline oxides' values were calculated beforehand in the DFT code, with the same PAW files. A threshold shift is the vacuum step of a blank, which is the same stack with a layer of HfO₂, less this stack's.", "check_against_measurements": "This method missed its check: for six elements, differences between mean shifts were 0.32 V off, where 0.25 was allowed and predicting no change gives 0.44. That supports a large change's direction, and not its size. The other quantities are unchecked. No measured shift was compared for Nb.", "limits": "There is no silicon channel, gate metal or fixed charge, and the layer was put at the interface by hand. The potentials have no explicit long-range electrostatics. PET-MAD's energies favour large dipoles more than r²SCAN's do, so it probably exaggerates differences between layers. The slab's free faces can set its gap. The melt's height is fixed by an assumed volume for each oxide, which the added thickness mostly repeats.", "note": "This is one small glass. Its step scatters from glass to glass by 0.6 to 1.2 V, depending on the layer, so only the mean of many is a prediction. A state's shares are as the DFT code divides it among the atoms, and another division would give other shares.", "zero_of_the_shifts": "The blank only adds HfO₂ to HfO₂, which should shift nothing, yet its vacuum step lies 0.26 ± 0.05 V from that of the stack with no layer, for an unknown cause. So the zero of these shifts is unsure by about that much, and those from the blank were mostly more negative than the measured ones. This layer's mean shift is negative from the blank and positive from the stack with no layer, so the calculation doesn't show which way it moves a threshold.", "threshold_shift_of_all_cells_V": {"mean": -0.201, "standard_error": 0.067, "cells": 128, "mean_from_the_stack_with_no_layer": 0.063}, "r2SCAN": {"vacuum_step_hafnia_less_silica_eV": -0.426, "slab_gap_eV": 3.069, "highest_filled_state_shares": {"O": 0.95, "Si": 0.0, "Hf": 0.05, "Ta": 0.0, "Nb": 0.0}, "lowest_empty_state_shares": {"O": 0.32, "Si": 0.0, "Hf": 0.04, "Ta": 0.05, "Nb": 0.59}, "threshold_shift_V": -0.59, "largest_force_left_eV_per_angstrom": 0.088, "dopants": {"Nb": {"effective_coordination_number": 4.27, "oxygen_bond_angstrom": 1.891, "share_of_its_oxygens_on_Si": 0.0, "share_of_its_oxygens_on_Hf": 0.59}, "Ta": {"effective_coordination_number": 4.81, "oxygen_bond_angstrom": 1.932, "share_of_its_oxygens_on_Si": 0.11, "share_of_its_oxygens_on_Hf": 0.56}}, "Si_O_Si_bridges": 46, "oxygens_on_one_Si": 4, "O_O_bonds": 0}, "structure_from_the_learned_potentials": {"cell_angstrom": [10.5, 10.5, 30.0], "elements": "O Si O O O Si Si Si Si O O Si O O O O Si O O O O O O Si O Si O O O O O Si O O O O Si O O Si O O Si O Si Si O O O Si Si Si Si O Si Si O Si O O O Si Si O O O O O O O O O O Hf O O O Hf Hf Hf O O O Hf O O O O Hf Hf Hf Hf O Hf Hf O O O O O Hf Hf O O O Hf Hf Hf O O O O O O O Hf O O O O O O O Hf O O Hf Hf Hf O O Hf O O O O Hf O O O O O O Hf O O O Ta Ta O O O Nb O Nb Ta Nb O O O O O O O Nb O O O O O Ta O", "tags": "1001110111111100000110001101011101111010101110000101000111010000011100012222111221212111111121221122212122212222111211122112121221112211221122121111111111111111111111111111", "positions_angstrom": [[4.689, 9.83, 12.125], [4.524, 10.298, 5.953], [1.972, 4.996, 6.499], [3.262, 10.431, 10.021], [1.708, 3.923, 10.608], [4.537, 2.562, 12.289], [3.104, 3.962, 7.07], [9.672, 6.401, 12.134], [5.87, 9.15, 11.264], [0.951, 8.449, 10.353], [8.12, 6.263, 12.667], [0.686, 8.89, 11.886], [3.334, 1.472, 12.256], [7.646, 3.378, 10.746], [4.598, 0.019, 7.591], [3.506, 0.895, 5.29], [0.924, 6.164, 6.965], [7.426, 4.479, 6.346], [9.435, 8.549, 8.663], [0.019, 5.062, 12.376], [7.282, 9.826, 11.594], [1.912, 10.171, 6.895], [0.801, 6.593, 8.534], [9.848, 1.529, 6.298], [1.446, 9.022, 15.623], [6.62, 6.243, 11.961], [3.828, 8.836, 5.729], [8.615, 1.468, 12.211], [4.62, 3.964, 6.402], [0.685, 2.671, 12.816], [3.479, 5.892, 10.815], [10.428, 7.552, 9.477], [3.237, 8.404, 8.248], [5.996, 1.888, 12.003], [4.792, 3.142, 13.81], [2.673, 4.536, 12.91], [3.274, 10.473, 11.662], [7.57, 10.186, 7.547], [7.846, 3.332, 13.517], [2.565, 8.672, 6.773], [9.944, 9.891, 11.988], [9.697, 3.078, 6.704], [7.432, 2.612, 12.143], [6.031, 7.714, 11.898], [3.691, 5.762, 12.433], [2.15, 1.126, 6.173], [9.974, 0.565, 7.611], [9.91, 5.659, 6.581], [6.497, 2.114, 6.934], [3.201, 4.424, 10.143], [7.138, 0.727, 6.363], [8.659, 0.088, 11.381], [8.919, 4.444, 7.052], [8.658, 4.427, 8.671], [4.135, 9.626, 8.876], [7.315, 4.457, 9.597], [5.465, 9.133, 9.691], [1.269, 4.021, 12.19], [6.092, 4.233, 8.549], [2.026, 9.667, 12.339], [2.488, 2.455, 7.069], [8.942, 10.105, 8.429], [6.124, 3.7, 7.005], [1.508, 7.546, 6.291], [8.492, 1.073, 5.518], [6.853, 5.759, 10.433], [8.794, 0.379, 9.821], [9.543, 6.708, 10.538], [3.309, 4.565, 8.535], [6.03, 0.002, 5.417], [0.724, 1.404, 5.441], [4.289, 3.471, 10.936], [3.576, 2.755, 22.892], [5.326, 3.872, 23.173], [0.079, 5.282, 22.691], [5.319, 5.243, 24.642], [1.866, 9.435, 21.055], [6.955, 0.047, 20.572], [10.303, 6.123, 20.671], [7.079, 1.289, 24.283], [7.077, 0.032, 22.701], [3.866, 6.689, 15.78], [1.825, 10.492, 24.655], [9.687, 2.439, 14.08], [7.073, 8.006, 22.884], [7.291, 9.036, 18.922], [4.376, 4.594, 18.802], [5.013, 2.397, 17.288], [0.233, 4.875, 16.848], [3.182, 0.592, 20.654], [3.52, 5.324, 20.611], [3.586, 0.877, 17.47], [3.564, 5.283, 22.691], [8.365, 2.164, 18.047], [8.83, 3.87, 23.176], [8.823, 5.245, 24.643], [5.19, 1.162, 20.854], [5.032, 3.886, 21.089], [8.831, 10.493, 24.653], [5.326, 10.493, 24.656], [5.324, 9.123, 23.183], [5.34, 2.766, 19.48], [3.573, 0.031, 22.699], [9.513, 8.445, 16.726], [0.078, 2.756, 22.894], [3.57, 6.534, 24.277], [1.827, 3.873, 23.18], [10.436, 10.28, 20.408], [0.078, 0.033, 22.695], [0.072, 8.007, 22.887], [5.33, 2.436, 24.702], [1.819, 7.686, 24.706], [8.694, 9.559, 21.111], [5.76, 9.001, 20.931], [4.174, 1.152, 15.419], [3.578, 1.286, 24.283], [6.795, 1.323, 19.0], [5.138, 6.55, 20.573], [7.438, 3.06, 16.374], [1.829, 2.435, 24.71], [5.324, 7.683, 24.705], [0.566, 9.908, 18.449], [3.238, 9.907, 18.995], [7.071, 6.536, 24.272], [0.006, 8.008, 19.867], [7.069, 5.282, 22.687], [1.929, 8.214, 19.374], [8.824, 9.124, 23.179], [0.078, 1.284, 24.283], [9.304, 1.417, 19.839], [5.48, 4.72, 16.237], [0.273, 3.124, 19.982], [7.08, 2.757, 22.889], [8.82, 7.686, 24.704], [6.553, 6.628, 18.192], [1.883, 4.023, 20.984], [1.822, 9.124, 23.18], [3.572, 8.006, 22.893], [1.745, 1.003, 16.745], [10.296, 3.715, 15.35], [1.823, 5.244, 24.653], [8.828, 2.436, 24.71], [5.064, 9.948, 17.099], [0.072, 6.538, 24.276], [1.174, 6.352, 15.656], [10.092, 0.727, 15.035], [6.563, 1.03, 14.851], [2.462, 7.506, 14.914], [7.069, 4.998, 17.318], [6.896, 8.843, 15.557], [8.702, 0.366, 17.141], [1.301, 1.393, 20.581], [7.932, 9.143, 17.093], [8.263, 6.668, 20.542], [3.661, 5.385, 17.222], [6.666, 7.4, 20.015], [5.279, 9.988, 15.283], [2.289, 4.273, 16.922], [0.141, 7.603, 12.757], [8.754, 5.51, 16.808], [3.455, 2.005, 19.168], [7.179, 3.861, 18.809], [5.317, 5.519, 12.695], [10.161, 3.054, 17.992], [0.38, 10.276, 16.488], [9.385, 4.095, 20.95], [2.94, 6.778, 18.274], [0.337, 5.226, 18.987], [2.981, 7.028, 13.147], [3.89, 9.002, 14.665], [5.662, 2.568, 15.446], [1.99, 6.71, 20.749]]}, "structure_after_r2SCAN": {"cell_angstrom": [10.5, 10.5, 30.0], "elements": "O Si O O O Si Si Si Si O O Si O O O O Si O O O O O O Si O Si O O O O O Si O O O O Si O O Si O O Si O Si Si O O O Si Si Si Si O Si Si O Si O O O Si Si O O O O O O O O O O Hf O O O Hf Hf Hf O O O Hf O O O O Hf Hf Hf Hf O Hf Hf O O O O O Hf Hf O O O Hf Hf Hf O O O O O O O Hf O O O O O O O Hf O O Hf Hf Hf O O Hf O O O O Hf O O O O O O Hf O O O Ta Ta O O O Nb O Nb Ta Nb O O O O O O O Nb O O O O O Ta O", "tags": "1001110111111100000110001101011101111010101110000101000111010000011100012222111221212111111121221122212122212222111211122112121221112211221122121111111111111111111111111111", "positions_angstrom": [[4.727, 9.822, 12.082], [4.524, 10.298, 5.953], [1.972, 4.996, 6.499], [3.257, 10.416, 10.011], [1.668, 3.994, 10.575], [4.495, 2.545, 12.247], [3.104, 3.962, 7.07], [9.642, 6.438, 12.144], [5.887, 9.108, 11.221], [0.96, 8.433, 10.346], [8.101, 6.36, 12.708], [0.705, 8.882, 11.877], [3.304, 1.445, 12.23], [7.631, 3.149, 10.592], [4.598, 0.019, 7.591], [3.506, 0.895, 5.29], [0.924, 6.164, 6.965], [7.426, 4.479, 6.346], [9.435, 8.549, 8.663], [-0.04, 5.078, 12.361], [7.333, 9.691, 11.594], [1.912, 10.171, 6.895], [0.801, 6.593, 8.534], [9.848, 1.529, 6.298], [1.465, 9.124, 15.62], [6.611, 6.205, 12.0], [3.828, 8.836, 5.729], [8.533, 1.395, 12.248], [4.62, 3.964, 6.402], [0.628, 2.686, 12.728], [3.496, 5.898, 10.831], [10.422, 7.55, 9.479], [3.237, 8.404, 8.248], [5.938, 1.844, 11.961], [4.739, 3.185, 13.723], [2.613, 4.568, 12.892], [3.291, 10.444, 11.653], [7.57, 10.186, 7.547], [7.796, 3.425, 13.339], [2.565, 8.672, 6.773], [9.994, 9.919, 11.974], [9.697, 3.078, 6.704], [7.383, 2.552, 12.064], [5.953, 7.629, 11.753], [3.687, 5.762, 12.455], [2.15, 1.126, 6.173], [9.974, 0.565, 7.611], [9.91, 5.659, 6.581], [6.497, 2.114, 6.934], [3.18, 4.449, 10.139], [7.138, 0.727, 6.363], [8.663, 0.042, 11.392], [8.919, 4.444, 7.052], [8.658, 4.427, 8.671], [4.135, 9.626, 8.876], [7.323, 4.364, 9.595], [5.489, 9.152, 9.648], [1.222, 4.056, 12.157], [6.092, 4.233, 8.549], [2.064, 9.616, 12.331], [2.488, 2.455, 7.069], [8.942, 10.105, 8.429], [6.124, 3.7, 7.005], [1.508, 7.546, 6.291], [8.492, 1.073, 5.518], [6.909, 5.589, 10.54], [8.776, 0.354, 9.831], [9.518, 6.735, 10.543], [3.309, 4.565, 8.535], [6.03, 0.002, 5.417], [0.724, 1.404, 5.441], [4.243, 3.456, 10.903], [3.507, 2.885, 22.765], [5.257, 4.001, 23.046], [0.01, 5.411, 22.564], [5.25, 5.372, 24.515], [1.814, 9.565, 20.93], [6.894, 0.147, 20.459], [10.258, 6.24, 20.572], [7.01, 1.418, 24.156], [7.008, 0.162, 22.574], [3.953, 6.972, 15.926], [1.756, 10.622, 24.528], [9.634, 2.549, 14.015], [7.004, 8.135, 22.756], [7.236, 9.126, 18.811], [4.391, 4.677, 18.653], [5.034, 2.467, 17.212], [0.226, 4.951, 16.78], [3.144, 0.706, 20.528], [3.447, 5.464, 20.452], [3.581, 0.967, 17.374], [3.495, 5.412, 22.564], [8.343, 2.27, 17.937], [8.761, 4.0, 23.049], [8.754, 5.375, 24.516], [5.147, 1.276, 20.749], [4.947, 4.019, 20.958], [8.762, 10.622, 24.526], [5.258, 10.623, 24.529], [5.255, 9.253, 23.056], [5.325, 2.879, 19.391], [3.504, 0.161, 22.572], [9.474, 8.511, 16.631], [0.01, 2.885, 22.767], [3.501, 6.663, 24.15], [1.758, 4.003, 23.052], [10.388, 10.422, 20.31], [0.009, 0.163, 22.568], [0.003, 8.137, 22.76], [5.261, 2.565, 24.575], [1.75, 7.816, 24.579], [8.642, 9.694, 20.983], [5.694, 9.112, 20.802], [4.169, 1.252, 15.327], [3.508, 1.416, 24.156], [6.79, 1.436, 18.907], [5.083, 6.664, 20.46], [7.434, 3.172, 16.239], [1.76, 2.565, 24.583], [5.255, 7.813, 24.578], [0.51, 10.065, 18.343], [3.197, 10.005, 18.864], [7.002, 6.666, 24.145], [-0.041, 8.13, 19.719], [7.0, 5.411, 22.56], [1.874, 8.303, 19.309], [8.755, 9.253, 23.052], [0.009, 1.414, 24.156], [9.296, 1.561, 19.719], [5.42, 4.796, 16.104], [0.233, 3.244, 19.87], [7.011, 2.886, 22.762], [8.751, 7.815, 24.576], [6.52, 6.71, 18.089], [1.82, 4.166, 20.852], [1.753, 9.253, 23.053], [3.503, 8.136, 22.765], [1.742, 1.132, 16.646], [10.284, 3.863, 15.215], [1.754, 5.373, 24.526], [8.758, 2.566, 24.582], [5.106, 10.059, 17.001], [0.003, 6.667, 24.149], [1.349, 6.433, 15.732], [10.06, 0.865, 14.976], [6.57, 1.155, 14.784], [2.555, 7.659, 14.934], [7.041, 5.097, 17.189], [6.914, 8.966, 15.418], [8.68, 0.456, 17.055], [1.278, 1.518, 20.471], [7.914, 9.232, 16.992], [8.229, 6.798, 20.438], [3.593, 5.467, 17.143], [6.622, 7.502, 19.909], [5.318, 10.112, 15.188], [2.272, 4.265, 16.885], [0.14, 7.614, 12.753], [8.734, 5.603, 16.705], [3.44, 2.11, 19.049], [7.171, 3.966, 18.675], [5.306, 5.514, 12.745], [10.152, 3.148, 17.854], [0.373, 10.419, 16.425], [9.336, 4.215, 20.818], [2.896, 6.726, 18.387], [0.293, 5.336, 18.879], [3.042, 7.038, 13.197], [3.889, 9.149, 14.568], [5.625, 2.692, 15.383], [1.894, 6.854, 20.728]]}, "run_times": ["melt and quench of 2 cells with the learned potential PET-MAD, 64 runs (172 atoms): 2,566 to 5,999 s each on 4 vCPUs (AMD EPYC, Intel Xeon).", "r²SCAN relaxation, 128 runs (172 atoms): 135 to 1,030 s each on 16 vCPUs (AMD EPYC, Intel Xeon).", "HSE06 single point, 4 runs (172 atoms): 442 to 1,088 s each on 16 vCPUs (AMD EPYC, Intel Xeon)."]}